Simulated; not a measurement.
{"title": "GeBr₂ leaving (*Si)GeBr₃, on Si(111), with one H on each top Si atom", "sort": "elimination of a divalent product", "process": "chemical etching, by neutral molecules or atoms in a vacuum, with no ions, light or solvent", "equation": "(*Si)GeBr₃ → *SiBr + GeBr₂(g)", "notation": "A star marks an atom that is bound to the rest of the solid, a dot a dangling bond, and (g) one molecule or atom in the gas.", "surface": "Si(111), with one H on each top Si atom. In place of one H, a further Ge atom with Br, Br and Br was bound to the surface.", "series": [{"series": "A surface atom hands back one end group and leaves with two (the surface: Si(111), with one H on each top Si atom; the site: 1; the atom's end groups: X₃; the atom's bonds to the solid: 1; the added atom: Ge; the group that moves: X)", "what_changes": "the halogen X", "here": "Br"}], "method": {"slab": "The slab was cut from the bulk crystal, with 3 bilayers and an H-capped back. The lowest bilayer and its H are held. For this record DFT relaxed all but the 27 held atoms of the slab's 75 (GeSi₅₄H₁₇Br₃), in a periodic cell of 11.53 by 11.53 Å at 120° (1.15 nm²) that is 27.5 Å high.", "dft": "Plane-wave PAW DFT, with a cutoff of 510 eV (around which the plane waves fade out), a 2×2 mesh of k-points shifted from Γ by 0.5 and 0.5 of a step, Gaussian smearing of 0.01 eV and a dipole correction. Each gas is one molecule in a box, at the same cutoff. Structures were converged on r²SCAN+rVV10's own forces, to 0.03 eV/Å unless a doubt says otherwise, by our optimiser, in which a learned potential only chooses the next point. Each energy is then a single point with a search for lower electronic states, magnetic ones included. The values in HSE06-D3(BJ), rev-vdW-DF2 and RPBE are such single points on r²SCAN+rVV10's structures, and not those methods' own minima or saddles. RPBE has no dispersion term, so can put a state that dispersion binds, as it does a large adsorbed molecule, far too high.", "search": "Paths were searched with the potential PET-MAD (PET-MAD-S 1.6, learned from r²SCAN without spin), with D3(BJ) added. From 3 choices of reacting atoms it relaxed 106 poses with the bonds half made, tried to climb from 13 of them to saddles, and drove the bonds from 10 other starts, and found 17 paths, repeats included. 3 of the lowest paths were then tried in DFT. The record gives the lowest, preferring those without side reactions. Each saddle has a negative curvature in DFT, and was followed down on both sides. A lower path, or another reaction altogether, may exist. Beside those counts, a second search from 32 new starts, with another learned potential, offered DFT two further paths. The path that is given came from it. The lowest product was also sought by a second search, from new starts.", "clusters": "A value “on a cluster” is the slab's in HSE06-D3(BJ), plus the named method's less HSE06-D3(BJ)'s on H9Br3GeSi4, which is cut from each structure around the reacting atoms, with H on its 9 cut bonds. A gas is its own cluster. Those runs are the DFT code's, all-electron and scalar-relativistic, with the functionals in x2c-TZVPPall with added diffuse functions, and with no counterpoise correction. CCSD(T) is on restricted Hartree–Fock orbitals, with a frozen core and frozen natural orbitals, in x2c-TZVPPall, and MP2 adds the step to x2c-QZVPPall with diffuse functions, without extrapolating. Whatever the cluster leaves out, such as most of a molecule's binding by dispersion, stays the hybrid's. As a test of the cut, the change from r²SCAN+rVV10 to HSE06-D3(BJ) in the barrier differs by 0.01 eV between cluster and slab, or 1% of that value.", "zero_point_terms": "They are harmonic, from the vibrations of 8 atoms at and around the reacting bonds, with all the others held.", "warnings": "The optimiser's points go through the program's interface for dynamics, which can warn of a trajectory's energy whenever the search jumps to an unrelated structure. A real change of electronic state at a given structure shows against its single point, and is then listed as a doubt."}, "known_errors": ["Against seven measured activation energies of eliminations from silanes, halodisilanes and germanes in the gas, r²SCAN+rVV10 with zero-point terms was off by 0.18 eV on average (8%), and missed our mark on the changes between like reactions (0.28 eV off, or about 100% of their mean size). On those molecules ωB97M-V (7%) and CCSD(T) (5%) met our marks. Taking SiF₂, SiCl₂, GeCl₂ or GeBr₂ out of a whole dimer on a perfect (100) terrace needed about twice the energy that their measured desorption temperatures imply (2.1 eV or 93% more, for an assumed prefactor of 10¹⁴ per second), which missed our mark, so a real face probably loses them by another route.", "In a random 44 steps with a whole barrier, a harder search from another seed moved that by a mean 0.04 eV (3%), and lowered no highest saddle by over 0.05 eV, but in two it found only a barrier 0.3 or 0.5 eV (5 or 48%) higher. Of eight with a partial or stray path, it lowered one by 1.05 eV (75% of those barriers' mean). Of 11 with no barrier, it gave a saddle in one. ", "Energies are electronic ones, extrapolated to no smearing, with no zero-point, thermal or entropy terms and no spin–orbit coupling. They hold for this slab and coverage, and the slab's size wasn't varied for this case."], "reacting_bonds": {"mechanism_searched": "The reacting Ge atom hands Br to the Si atom below it, and leaves.", "site_and_mechanism": "directly", "bonds_to_form": ["Si46–Br75"], "bonds_to_break": ["Ge72–Br75", "Ge72–Si46"]}, "outcome": "One saddle was found on the path.", "values": [{"quantity": "barrier", "definition": "The energy of the saddle less that of the surface before the step. The path itself starts 0.04 eV above the latter, and no barrier between those two was calculated.", "eV": {"r²SCAN+rVV10": 1.08, "CCSD(T) on a cluster": 1.24, "HSE06-D3(BJ)": 1.16, "rev-vdW-DF2": 0.88, "RPBE": 0.91, "ωB97M-V on a cluster": 1.18}, "agreement": "The slab's 3 methods with dispersion span 0.28 eV, or 26% of r²SCAN+rVV10's value.", "zero_point_term_to_add_eV": {"r²SCAN+rVV10": -0.02}}, {"quantity": "reverse barrier", "definition": "The energy of the saddle less that of the path's end.", "eV": {"r²SCAN+rVV10": 0.67, "CCSD(T) on a cluster": 0.83, "HSE06-D3(BJ)": 0.69, "rev-vdW-DF2": 0.71, "RPBE": 0.99, "ωB97M-V on a cluster": 0.88}, "agreement": "The slab's 3 methods with dispersion span 0.04 eV, or 6% of r²SCAN+rVV10's value.", "zero_point_term_to_add_eV": {"r²SCAN+rVV10": -0.01}}, {"quantity": "reaction energy", "definition": "The energy of the products apart less that of the surface before the step. It's negative where the step releases energy. The surface after was relaxed from this path's end, and may not be in its lowest form.", "eV": {"r²SCAN+rVV10": 0.78, "CCSD(T) on a cluster": 0.85, "HSE06-D3(BJ)": 1.0, "rev-vdW-DF2": 0.51, "RPBE": -0.2, "ωB97M-V on a cluster": 0.76}, "agreement": "The slab's 3 methods with dispersion agree on the sign, and span 0.49 eV, or 63% of r²SCAN+rVV10's value. RPBE, without dispersion, has the opposite sign to r²SCAN+rVV10.", "zero_point_term_to_add_eV": {"r²SCAN+rVV10": -0.03}}, {"quantity": "reaction energy before anything leaves", "definition": "The energy of the path's end less that of the surface before the step.", "eV": {"r²SCAN+rVV10": 0.42, "CCSD(T) on a cluster": 0.41, "HSE06-D3(BJ)": 0.47, "rev-vdW-DF2": 0.17, "RPBE": -0.08, "ωB97M-V on a cluster": 0.3}, "agreement": "The slab's 3 methods with dispersion agree on the sign, and span 0.30 eV, or 71% of r²SCAN+rVV10's value. RPBE, without dispersion, has the opposite sign to r²SCAN+rVV10.", "zero_point_term_to_add_eV": {"r²SCAN+rVV10": -0.02}}, {"quantity": "desorption energy of what leaves", "definition": "The energy of the products apart less that of the path's end. It includes the surface's relaxation afterwards, and no barrier to it was searched for.", "eV": {"r²SCAN+rVV10": 0.37, "CCSD(T) on a cluster": 0.44, "HSE06-D3(BJ)": 0.54, "rev-vdW-DF2": 0.34, "RPBE": -0.12, "ωB97M-V on a cluster": 0.46}, "agreement": "The slab's 3 methods with dispersion agree on the sign, and span 0.20 eV, or 54% of r²SCAN+rVV10's value. RPBE, without dispersion, has the opposite sign to r²SCAN+rVV10.", "zero_point_term_to_add_eV": {"r²SCAN+rVV10": -0.01}}], "rate_constants": {"about": "log₁₀ of rates in s⁻¹ over one saddle at one site, by harmonic transition-state theory. Each takes its method's energies, and r²SCAN+rVV10's quantum vibrations of the atoms that the zero-point terms cover, with those under 50 cm⁻¹ raised to that. The spread is that of the methods with dispersion. It isn't the whole error, since tunnelling, other paths, anharmonic motion and the other atoms' entropy are left out. None is given where a barrier is too low for the theory, or from a molecule that the method binds by under 3kT. They haven't been checked against measurements, and aren't rates of growth or etching.", "tables": [{"of": "From the surface before the step over the saddle.", "rates": [{"celsius": 25, "log10_per_second": {"r²SCAN+rVV10": -5.4, "CCSD(T) on a cluster": -8.0, "HSE06-D3(BJ)": -6.6, "rev-vdW-DF2": -2.0, "RPBE": -2.5, "ωB97M-V on a cluster": -7.1}, "spread_in_decades": 6.0}, {"celsius": 250, "log10_per_second": {"r²SCAN+rVV10": 2.4, "CCSD(T) on a cluster": 1.0, "HSE06-D3(BJ)": 1.7, "rev-vdW-DF2": 4.4, "RPBE": 4.1, "ωB97M-V on a cluster": 1.5}, "spread_in_decades": 3.4}, {"celsius": 600, "log10_per_second": {"r²SCAN+rVV10": 6.6, "CCSD(T) on a cluster": 5.7, "HSE06-D3(BJ)": 6.2, "rev-vdW-DF2": 7.8, "RPBE": 7.6, "ωB97M-V on a cluster": 6.0}, "spread_in_decades": 2.1}]}, {"of": "Backwards from the path's end over the saddle.", "rates": [{"celsius": 25, "log10_per_second": {"r²SCAN+rVV10": 0.8, "CCSD(T) on a cluster": -1.9, "HSE06-D3(BJ)": 0.5, "rev-vdW-DF2": 0.1, "RPBE": null, "ωB97M-V on a cluster": -2.8}, "spread_in_decades": 3.6}, {"celsius": 250, "log10_per_second": {"r²SCAN+rVV10": 5.7, "CCSD(T) on a cluster": 4.1, "HSE06-D3(BJ)": 5.4, "rev-vdW-DF2": 5.2, "RPBE": null, "ωB97M-V on a cluster": 3.6}, "spread_in_decades": 2.1}, {"celsius": 600, "log10_per_second": {"r²SCAN+rVV10": 8.2, "CCSD(T) on a cluster": 7.3, "HSE06-D3(BJ)": 8.1, "rev-vdW-DF2": 8.0, "RPBE": null, "ωB97M-V on a cluster": 7.0}, "spread_in_decades": 1.2}]}]}, "notes": ["A separate search over sites and conformers found no product of this equation alone that lies more than 0.05 eV below this path's."], "states": {"about": "All of these are r²SCAN+rVV10's, unless a key names another method. An atom's number is its place in the cell, and a bonded neighbour is any atom within about 1.3 times the sum of the covalent radii, which at a saddle can be a mere contact. Energies count from the surface before the step, with any arriving gas far away. An imaginary wavenumber is from DFT's curvature along a direction that the optimiser's model gave, so its size is a lower limit. Bader's charges are left out where their basins were doubtful, and on a slab with covalent bonds between like atoms, where their signs can mislead. Löwdin's are on another scale, and are too positive by the electrons that their orbitals miss, as their mean shows. A slab's gap and edges are those of the whole thin slab at its k-points, surface states and underside included, so they aren't the material's own. Those points omit Γ, so they can overstate even the slab's gap, and serve only to compare states. Where a molecule has no bound empty level, its LUMO is a state of its box. The dipole is the whole cell's, and is positive where its positive end is on top.", "in_order": [{"state": "the surface before the step", "is": "a minimum", "energy_eV": 0.0, "lengths_Å": {"Si46–Br75": 3.97, "Ge72–Br75": 2.32, "Ge72–Si46": 2.42}, "bonded_neighbours_Å": {"Si46": "Si43 2.35, Si45 2.35, Si37 2.35, Ge72 2.42", "Ge72": "Br75 2.32, Br73 2.32, Br74 2.32, Si46 2.42", "Br75": "Ge72 2.32"}, "loewdin_charges_e": {"Si46": 0.05, "Ge72": 0.57, "Br75": -0.17, "mean of all atoms": 0.04}, "gap_eV": {"r²SCAN+rVV10": 1.42, "HSE06-D3(BJ)": 1.85}, "band_edges_from_the_vacuum_eV": {"r²SCAN+rVV10": {"highest_filled": -5.65, "lowest_empty": -4.23}, "HSE06-D3(BJ)": {"highest_filled": -5.9, "lowest_empty": -4.05}}, "dipole_e_Å": -0.38}, {"state": "the path's start", "is": "a minimum", "energy_eV": 0.04, "lengths_Å": {"Si46–Br75": 3.99, "Ge72–Br75": 2.32, "Ge72–Si46": 2.44}}, {"state": "the saddle", "is": "a saddle", "energy_eV": 1.08, "lengths_Å": {"Si46–Br75": 2.78, "Ge72–Br75": 2.49, "Ge72–Si46": 2.69}, "angles_deg": {"Ge72–Br75–Si46": 61, "Ge72–Si46–Br75": 54}, "imaginary_wavenumber_per_cm": 107, "bonded_neighbours_Å": {"Si46": "Si45 2.35, Si43 2.35, Si37 2.37, Ge72 2.69, Br75 2.78", "Ge72": "Br74 2.35, Br73 2.35, Br75 2.49, Si46 2.69", "Br75": "Ge72 2.49, Si46 2.78"}, "loewdin_charges_e": {"Si46": 0.23, "Ge72": 0.41, "Br75": -0.16, "mean of all atoms": 0.04}, "gap_eV": {"r²SCAN+rVV10": 1.16, "HSE06-D3(BJ)": 1.59}, "dipole_e_Å": -0.52}, {"state": "the path's end", "is": "a minimum", "energy_eV": 0.42, "lengths_Å": {"Si46–Br75": 2.29, "Ge72–Br75": 2.99, "Ge72–Si46": 4.41}, "bonded_neighbours_Å": {"Si46": "Br75 2.29, Si37 2.34, Si45 2.34, Si43 2.34", "Ge72": "Br73 2.36, Br74 2.36", "Br75": "Si46 2.29"}, "loewdin_charges_e": {"Si46": 0.28, "Ge72": 0.38, "Br75": -0.1, "mean of all atoms": 0.04}, "gap_eV": {"r²SCAN+rVV10": 1.42, "HSE06-D3(BJ)": 1.84}, "dipole_e_Å": -0.7}, {"state": "the surface after the step", "is": "a minimum", "lengths_Å": {"Si46–Br75": 2.26}, "bonded_neighbours_Å": {"Si46": "Br75 2.26, Si37 2.34, Si45 2.34, Si43 2.35", "Br75": "Si46 2.26"}, "loewdin_charges_e": {"Si46": 0.3, "Br75": -0.2, "mean of all atoms": 0.04}, "gap_eV": {"r²SCAN+rVV10": 1.42, "HSE06-D3(BJ)": 1.84}, "band_edges_from_the_vacuum_eV": {"r²SCAN+rVV10": {"highest_filled": -5.24, "lowest_empty": -3.82}, "HSE06-D3(BJ)": {"highest_filled": -5.48, "lowest_empty": -3.64}}, "dipole_e_Å": -0.12}, {"state": "the leaving gas", "is": "a molecule of GeBr₂", "bonded_neighbours_Å": {"Ge72": "Br73 2.34, Br74 2.34"}, "loewdin_charges_e": {"Ge72": 0.48, "mean of all atoms": 0.04}, "homo_lumo_gap_eV": {"r²SCAN+rVV10": 3.21, "HSE06-D3(BJ)": 3.9}}]}, "structures": {"about": "Positions in Å of the reacting groups and the atoms that hold them, with the vacuum along +z. The minima and saddles are r²SCAN+rVV10's. The slab is periodic in its plane, so two bonded atoms may be printed a cell apart.", "the path's start": "Si37 5.78 5.56 13.82; Si43 1.90 5.56 13.82; Si45 3.84 2.19 13.81; Si46 3.84 4.44 14.53; Ge72 3.84 4.44 16.97; Br73 2.01 5.49 17.92; Br74 3.85 2.32 17.92; Br75 5.68 5.50 17.91", "the saddle": "Si37 5.76 5.54 13.79; Si43 1.89 5.55 13.81; Si45 3.83 2.18 13.81; Si46 3.81 4.42 14.55; Ge72 2.76 3.81 16.94; Br73 1.48 5.22 18.32; Br74 3.34 2.00 18.32; Br75 4.92 5.05 17.02", "the path's end": "Si37 5.78 5.56 13.75; Si43 1.90 5.56 13.76; Si45 3.85 2.19 13.77; Si46 3.84 4.44 14.44; Ge72 1.61 3.14 18.02; Br73 1.23 5.02 19.38; Br74 3.06 1.84 19.35; Br75 3.94 4.49 16.73"}, "run_times": ["relaxations with the learned potential PET-MAD and D3(BJ) (75 atoms): 26 s on 8 vCPUs (Intel Xeon).", "r²SCAN+rVV10 relaxation, with the learned potential PET-MAD choosing the steps, 7 runs (72 to 75 atoms): 30 to 48 s each on 16 vCPUs (AMD EPYC, Intel Xeon).", "r²SCAN+rVV10 single point, with a search for lower electronic states, 10 runs (72 to 75 atoms): 42 to 292 s each on 16 vCPUs (AMD EPYC, AMD EPYC 9755, Intel Xeon).", "search for the step's paths with the learned potential PET-MAD and D3(BJ) (75 atoms): 221 s on 16 vCPUs (AMD EPYC).", "starts for a second search with the learned potential PET-MAD and D3(BJ) (75 atoms): 107 s on 8 vCPUs (AMD EPYC).", "searches for saddles and their ends with a learned potential, and not DFT (75 atoms): 4 s on one shared H100.", "single points on a second search's paths with the learned potential PET-MAD and D3(BJ) (75 atoms): 32 s on 4 vCPUs (Intel Xeon).", "r²SCAN+rVV10 search for saddles and their ends in the DFT code, with the learned potential PET-MAD choosing the steps (75 atoms): 406 s on 16 vCPUs (Intel Xeon).", "search for the lowest product with the learned potential PET-MAD and D3(BJ) (75 atoms): 112 s on 16 vCPUs (AMD EPYC).", "first guesses at the step's saddles with the learned potential PET-MAD and D3(BJ) (75 atoms): 249 s on 16 vCPUs (AMD EPYC).", "relaxations with a learned potential, and not DFT (72 atoms): 5 s on one shared H100.", "checks of the proposed structures with the learned potential PET-MAD and D3(BJ) (75 atoms): 24 s on 8 vCPUs (AMD EPYC).", "r²SCAN+rVV10 relaxation of a molecule in the DFT code, with the learned potential PET-MAD choosing the steps (3 atoms): 38 s on 8 vCPUs (Intel Xeon).", "r²SCAN+rVV10 single point of a molecule in the DFT code, with a search for lower electronic states (3 atoms): 76 s on 8 vCPUs (Intel Xeon).", "rev-vdW-DF2 single point of a molecule in the DFT code, with a search for lower electronic states (3 atoms): 23 s on 8 vCPUs (AMD EPYC 9755).", "RPBE single point of a molecule in the DFT code, with a search for lower electronic states (3 atoms): 13 s on 8 vCPUs (AMD EPYC 9755).", "HSE06-D3(BJ) single point of a molecule in the DFT code, with a search for lower electronic states (3 atoms): 29 s on 8 vCPUs (AMD EPYC 9755).", "rev-vdW-DF2 single point, with a search for lower electronic states (75 atoms): 55 s on 16 vCPUs (AMD EPYC).", "RPBE single point, with a search for lower electronic states (75 atoms): 44 s on 16 vCPUs (AMD EPYC).", "HSE06-D3(BJ) single point, with a search for lower electronic states (75 atoms): 317 s on 16 vCPUs (Intel Xeon).", "rev-vdW-DF2 single points on 3 structures in the DFT code, with a search for lower electronic states (75 atoms): 326 s on 16 vCPUs (AMD EPYC 9755).", "RPBE single points on 3 structures in the DFT code, with a search for lower electronic states (75 atoms): 77 s on 16 vCPUs (AMD EPYC).", "HSE06-D3(BJ) single points on 3 structures in the DFT code, with a search for lower electronic states (75 atoms): 1,320 s on 16 vCPUs (AMD EPYC 9755).", "r²SCAN+rVV10 force constants by finite differences in the DFT code, 4 runs (72 to 75 atoms): 358 to 631 s each on 16 vCPUs (AMD EPYC 9755, Intel Xeon).", "r²SCAN+rVV10 force constants by finite differences in the DFT code (3 atoms): 80 s on 8 vCPUs (AMD EPYC 9755).", "single points of a molecule or a capped cluster in HSE06-D3(BJ), ωB97M-V, r²SCAN+rVV10, in a triple-zeta basis, in the DFT code, 5 runs (3 to 17 atoms): 8 to 51 s each on 8 vCPUs (AMD EPYC 9755, Intel Xeon).", "CCSD(T) of a molecule or a capped cluster in a triple-zeta basis, with MP2 in a quadruple-zeta one, in the DFT code, 3 runs (17 atoms): 111 to 141 s each on 32 vCPUs (AMD EPYC 9755, Intel Xeon).", "CCSD(T) of a molecule or a capped cluster in a triple-zeta basis, with MP2 in a quadruple-zeta one, in the DFT code (14 atoms): 72 s on 16 vCPUs (AMD EPYC 9755).", "CCSD(T) of a molecule or a capped cluster in a triple-zeta basis, with MP2 in a quadruple-zeta one, in the DFT code (3 atoms): 19 s on 8 vCPUs (Intel Xeon)."]}